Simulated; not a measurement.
{"formula": "LaSb", "space_group": "Fm-3m", "property": "relaxed structure and ground state", "method": {"name": "PBE", "program": "dft", "in_general": "The crystal is relaxed with density functional theory in a plane-wave PAW code, using PBE, a GGA functional, with spin. DFT starts from a learned potential's guess (PET-MAD or PET-OMat) where that lies near the starting structure, and from the starting structure too where the guess goes far. A few collinear magnetic orders are tried wherever a moment survives, and the relaxation keeps the starting symmetry unless such an order lowers it. All this is at 0 K, for perfectly ordered crystals, without zero-point energy, spin–orbit coupling, a Hubbard U or long-range dispersion forces."}, "structure": {"cell": {"a": 6.549}, "sites": [["La", "4a", 0, 0, 0], ["Sb", "4b", 0.5, 0.5, 0.5]], "relaxed_in": "PBE", "starting_structure": "a measured one from the Crystallography Open Database", "before_relaxation": {"space_group": "Fm-3m", "cell": {"a": 6.49}, "sites": [["La", "4a", 0, 0, 0], ["Sb", "4b", 0.5, 0.5, 0.5]]}}, "values": {"volume_Å3_per_atom": 35.12, "density_g_per_cm3": 6.16, "formation_energy_eV_per_atom": -1.274, "band_gap_eV": 0.0, "magnetic_order": "none"}, "measured": ["Measured at an unlisted temperature: a = 6.490 Å (Abdusalyamova et al., Journal of the Less-Common Metals 166, 221, 1990; COD 1537613). The relaxed volume is 2.8% larger."], "notes_on_the_results": {"notes": ["Relaxed LaSb: space group Fm-3m, 2 atoms in the primitive cell, 35.12 Å³ per atom, 6.16 g/cm³", "Neighbours: La has 6 Sb at 3.27 Å [octahedron]. Sb has 6 La at 3.27 Å [octahedron].", "Formation energy: −1.274 eV per atom, from double hcp La (space group P6_3/mmc) and rhombohedral Sb (space group R-3m).", "Magnetism: no moments. No lower state came from starting with parallel spins.", "Band gap (PBE): none, as the valence and conduction bands overlap, by at least 0.37 eV. The density of states at the Fermi level, averaged over about 0.1 eV, is 0.12 per eV per atom."]}, "run_times": {"this_calculation": ["PBE single point, 4 runs (2 atoms): from 1 s to 4 s (both of those: 9×9×9 k-mesh, spin-polarised, light settings) on 4 vCPUs, summing to 9 s.", "PBE relaxation, 2 runs (2 atoms, 4 steps): 4 s (11×11×11 k-mesh) and 10 s (14×14×14 k-mesh) on 4 vCPUs.", "PBE single point with band energies, 3 runs (2 atoms, 9×9×9 k-mesh): from 1 s (bands at 5 k-points) to 3 s (bands at 332 k-points) on 4 vCPUs (AMD EPYC), summing to 6 s.", "Together these used 1.9 vCPU-minutes."]}}